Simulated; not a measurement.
{"formula": "Sc2Ti2GeSi", "space_group": "P4mm", "property": "a calculation that gave no result", "of": {"calculation": "magnetocrystalline anisotropy", "settings": {"functional": "r2SCAN", "self-consistent": false}}, "method": {"name": "magnetocrystalline anisotropy, for the crystal as relaxed in r²SCAN", "program": "dft"}, "notes": ["The remaining notes are on the crystal's structure and ground state.", "r²SCAN can give a metal moments that are too large, or that the real one lacks, and can choose the wrong order."], "structure": {"cell": {"a": 3.895, "c": 7.277}, "sites": [["Sc", "1a", 0, 0, 0], ["Sc", "1b", 0.5, 0.5, 0.3059], ["Ti", "2c", 0.5, 0, 0.6576], ["Ge", "1a", 0, 0, 0.3937], ["Si", "1b", 0.5, 0.5, 0.9122]], "relaxed_in": "r²SCAN", "starting_structure": "a calculated one from the Open Quantum Materials Database"}, "ground_state": {"method": "r²SCAN", "program": "dft", "energy_above_hull_meV_per_atom": 0, "magnetic_order": "antiferromagnetic"}, "notes_on_the_results": {"notes": ["The anisotropy is not settled, since the spins' response to spin–orbit coupling could not be solved."]}, "run_times": {"this_calculation": ["r²SCAN single point with force-theorem magnetic anisotropy, stopped by an error (12 atoms, 200 k-points, spin-polarised): 57 s on 16 vCPUs (AMD EPYC)."]}}